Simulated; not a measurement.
{"formula": "Bi2MnSe4", "space_group": "Fd-3m", "property": "magnetic ground state among collinear orders", "method": {"name": "r²SCAN+rVV10", "program": "dft", "known_error": "On insulators without a U in our tests, it told rightly whether a magnet has a net moment or is an antiferromagnet in 124 of 135, missed measured ordered moments by 0.4 μB on average, and gave an order to 9 of 22 that really have none. Its competing phases and elements may have used any of our builds. Put on one zero, their energies agreed within 0.13 meV per atom in nine of ten, but about one magnetic run in fifty ended in another state."}, "notes": ["The moments are spins alone, and a site's is that within a sphere whose radius is about 0.4 of its atom's shortest bond.", "The values with spin–orbit coupling rest on a further run, with no atom moved and the spins started along c. All the others leave it out.", "Without spin–orbit coupling, the gap in r²SCAN+rVV10 of a compound of Pb, Bi or Po can be far wider than the real one, as it is in PbTe and Bi₂Te₃.", "With spin–orbit coupling a gap in r²SCAN+rVV10 is usually too narrow, so it needn't be nearer the real one than the gap without."], "caution": "Some of these results are doubtful; see the notes after them.", "structure": {"origin_choice": 2, "cell": {"a": 11.712}, "sites": [["Bi", "16c", 0, 0, 0], ["Mn", "8b", 0.375, 0.375, 0.375], ["Se", "32e", 0.25, 0.25, 0.25]], "relaxed_in": "r²SCAN+rVV10", "starting_structure": "a calculated one from the Alexandria database"}, "values": {"magnetic_order": "antiferromagnetic", "kind_of_order_is_decided_in_this_method": true, "net_moment_μB_per_formula_unit": 0.0, "site_moments_μB": {"Mn": [4.26, -4.26]}, "with_spin_orbit": {"sizes_of_spin_moments_μB": {"Mn": 4.24}}, "without_it_on_the_same_k_points": {"sizes_of_spin_moments_μB": {"Mn": 4.26}}, "list_of_orders": [{"order": "the ground state's order (spins opposed in all of the Mn–Mn pairs at 5.07 Å)", "energy_meV_per_magnetic_atom": -23}, {"order": "spins opposed in 1/4 of the Mn–Mn pairs at 5.07 Å", "energy_meV_per_magnetic_atom": -21}, {"order": "spins opposed in half of the Mn–Mn pairs at 5.07 Å", "energy_meV_per_magnetic_atom": -17.3}, {"order": "spins opposed in 3/4 of the Mn–Mn pairs at 5.07 Å", "energy_meV_per_magnetic_atom": -15.0}, {"order": "parallel spins", "energy_meV_per_magnetic_atom": 0}]}, "ground_state": {"method": "r²SCAN+rVV10", "program": "dft", "energy_above_hull_meV_per_atom": 51}, "notes_on_the_results": {"notes": ["By their coarse meshes of k-points, the list's energies can be several meV off.", "Another structure of this formula, one from the Materials Project in space group C2/m, lies 50 meV per atom below the crystal.", "Spins are opposed in all of the Mn–Mn pairs at 5.07 Å. The spins form alternating (100) layers, 2.9 Å apart.", "This is the lowest state found from five collinear starts. The list's distances and energies, per Mn, are from rougher runs with fewer k-points, on the structure relaxed from parallel spins. With the two compared states relaxed and with the full k-points, this state lies 23 meV per Mn below parallel spins."]}}